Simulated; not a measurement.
{"formula": "BiIrO4", "space_group": "P2_1/c", "property": "magnetic moments under pressure", "method": {"name": "r²SCAN, from cells of slightly less and more volume with the shape and atoms relaxed, at 0 K", "program": "The DFT code (and the DFT code for the ground state's spin–orbit coupling)", "known_error": "In our tests of r²SCAN on three strongly magnetic metals, the net moment's fall with pressure was within 12% of the measured one in two of them, but three times too small in YFe₂, and in 29 crystals whose d ln m/d ln V was 1 or more, another meta-GGA found no magnetic order in half, and typically differed by a factor of two in the rest."}, "notes": ["The values leave out spin–orbit coupling.", "The remaining notes are on the crystal's structure and ground state.", "Without a U, r²SCAN can turn an insulating oxide or halide with moments into a metal.", "The magnetic orders were compared without spin–orbit coupling, which is strong on Ir, and can change which is lowest.", "r²SCAN can give a metal moments that are too large, or that the real one lacks, and can choose the wrong order."], "caution": "Some of these results are doubtful; see the notes after them.", "structure": {"cell": {"a": 7.541, "b": 5.465, "c": 7.455, "beta": 99.46}, "sites": [["Bi", "4e", 0.1668, 0.2228, 0.3864], ["Ir", "4e", 0.3383, 0.7321, 0.2013], ["O", "4e", 0.1145, 0.5384, 0.1836], ["O", "4e", 0.1897, 0.0113, 0.1268], ["O", "4e", 0.3381, 0.633, 0.9483], ["O", "4e", 0.4367, 0.092, 0.7993]], "relaxed_in": "r²SCAN", "starting_structure": "a calculated one from the Alexandria database"}, "values": {"log_moment_slope_with_log_volume": null, "hydrostatic_bulk_modulus_GPa": 142}, "ground_state": {"method": "r²SCAN", "program": "The DFT code, and the DFT code for spin–orbit coupling, in r²SCAN's locally collinear form", "energy_above_hull_meV_per_atom": 28, "magnetic_order": "antiferromagnetic", "kind_of_order_is_decided_in_this_method": false}, "notes_on_the_results": {"notes": ["With 2% less and more volume (steps of 0.02 in ln V), and the shape and atoms relaxed, in the same magnetic order, the pressure changes by +2.93 and −2.74 GPa, which is a bulk modulus of 142 GPa. Each 1% of volume changes a by 0.48%, b by 0.22% and c by 0.28%, and the angles too.", "Its elastic constants didn't settle whether the structure is mechanically stable, and these results are for it with its symmetry kept.", "The remaining notes are on the crystal's structure and ground state.", "The magnetic order is undecided, since the lowest states are too close to rank with confidence.", "Spin–orbit coupling takes the ground state's largest spin moment from 0.41 to 0.22 μB.", "The run with the coupling was started afresh, and also from larger moments. The starts ended within 0.1 meV per atom of each other, and the first is given. The spins' common axis was held where it started, and another may be lower in energy.", "With spin–orbit coupling, Ir's spin density can point many ways within each atom, and r²SCAN has no unique form for that. The run with it takes the locally collinear form, which follows the spin's direction at each point. The gap and Ir's spin can depend strongly on that choice, and on the code. The projected form, which is the DFT code's default and takes only the spin along one axis, tends to give narrower gaps, and the multicollinear form wider ones. None is known to be the most accurate."]}, "run_times": {"this_property": ["r²SCAN relaxation in a fixed cell, 7 runs (24 atoms, 300 k-points, spin-polarised): from 3.0 min (4 steps) to 5.6 min (6 steps) on 16 vCPUs (AMD EPYC), summing to 31 min."]}}